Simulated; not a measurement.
{"material": "amorphous Sn₇₅Al₁₇In₈ oxide", "nominal_atomic_percent": {"Al": 5.91, "In": 2.78, "O": 65.22, "Sn": 26.09}, "how_its_cells_were_made": "The learned potential PET-MAD-S 1.6 cooled 6 melts of about 100 atoms (starting temperature 3200 to 3900 K) at 71 to 86 K/ps, with its pressure corrected to DFT's, to 45% of their starting temperature, and then to 300 K in a few ps. VASP, in r²SCAN+rVV10 without spin, then relaxed each glass's atoms and volume at 0 K. Springs kept the hot anions from pairing. So fast a quench leaves more disorder than a real glass has, and the composition may really crystallise or unmix.", "cell": "Number 6 of 6. One cell's values scatter about the glass's.", "atoms_in_the_cell": {"Al": 5, "In": 3, "O": 64, "Sn": 26}, "structure": {"method": "A learned potential's quench, last relaxed in r²SCAN+rVV10 by our DFT code.", "cubic_cell_side_angstrom": 10.684, "positions_angstrom": {"Al": [[5.85, 8.83, 9.58], [7.06, 3.1, 4.62], [4.33, 2.28, 3.27], [0.47, 4.86, 8.14], [4.17, 5.54, 2.92]], "In": [[9.74, 4.69, 2.87], [6.24, 10.54, 4.02], [8.09, 6.99, 8.83]], "O": [[2.97, 6.83, 3.06], [1.88, 9.8, 2.63], [4.3, 9.95, 3.52], [3.79, 3.96, 3.53], [2.79, 1.75, 4.02], [9.94, 1.86, 3.21], [7.31, 4.98, 8.92], [3.16, 2.83, 6.67], [7.64, 8.07, 2.12], [9.27, 8.56, 10.2], [0.71, 3.1, 8.82], [3.97, 7.0, 9.5], [1.52, 1.5, 1.05], [6.51, 4.42, 5.66], [2.11, 5.3, 8.67], [7.57, 8.22, 4.88], [2.79, 8.52, 5.07], [4.58, 4.62, 8.57], [2.71, 7.98, 7.52], [5.12, 8.22, 1.27], [0.5, 0.06, 4.38], [1.51, 5.19, 0.56], [8.69, 2.74, 8.86], [3.42, 10.01, 0.31], [1.32, 10.39, 9.09], [8.73, 5.97, 4.29], [7.4, 0.21, 2.36], [2.09, 7.87, 0.63], [8.3, 0.02, 5.16], [7.88, 3.5, 3.11], [5.77, 10.06, 6.02], [10.24, 6.61, 2.03], [5.33, 1.73, 9.69], [7.9, 5.38, 1.17], [9.38, 8.3, 7.25], [3.12, 3.3, 0.1], [6.7, 7.42, 10.27], [7.84, 6.29, 6.8], [3.06, 1.55, 8.89], [8.45, 2.68, 5.66], [9.83, 9.38, 2.29], [6.77, 8.48, 8.06], [5.77, 6.17, 3.42], [4.69, 5.39, 1.22], [4.69, 1.58, 1.78], [3.11, 5.4, 5.64], [6.45, 2.31, 7.51], [9.46, 0.65, 0.72], [10.68, 7.72, 4.71], [7.38, 2.55, 0.35], [4.45, 9.51, 8.69], [6.78, 10.22, 10.35], [8.4, 10.66, 8.23], [10.63, 0.36, 7.06], [0.74, 7.86, 9.15], [5.02, 7.13, 6.38], [9.94, 3.53, 1.01], [0.76, 2.52, 5.94], [2.9, 0.09, 6.45], [0.88, 6.15, 6.62], [0.93, 4.84, 4.04], [5.79, 1.96, 4.24], [9.72, 4.64, 7.08], [9.95, 5.6, 9.57]], "Sn": [[8.24, 9.62, 0.94], [4.56, 2.69, 8.07], [9.71, 6.49, 6.1], [6.36, 6.65, 1.38], [8.34, 1.93, 1.95], [3.69, 1.28, 0.17], [2.63, 8.75, 9.48], [3.43, 5.24, 10.33], [7.27, 1.31, 9.31], [1.6, 1.41, 7.56], [9.19, 7.82, 3.36], [0.32, 0.34, 2.26], [3.42, 8.73, 2.0], [2.27, 3.55, 4.98], [6.56, 6.44, 5.24], [4.14, 9.09, 6.68], [3.58, 6.13, 7.52], [8.45, 4.19, 10.36], [1.82, 6.76, 4.77], [2.48, 10.46, 4.49], [10.26, 9.57, 8.59], [0.35, 6.89, 0.2], [9.89, 1.28, 5.34], [7.68, 9.5, 6.63], [7.86, 3.86, 7.29], [1.08, 3.21, 0.11]]}}, "density": {"method": "The volume that VASP's r²SCAN+rVV10 gave after the learned potential's quench.", "known_error": "It was 4% from the measured density (root mean square) in 45 oxide glasses and dense films.", "g_per_cm3": 6.25}, "thermal_conductivity": {"method": "Calculated by the harmonic theory of Allen and Feldman, in r²SCAN+rVV10 without spin, by our plane-wave PAW DFT code. That relaxed the cell's atoms again at its volume, to 0.003 eV/Å, and found its force constants by perturbation theory, at 500 eV and Γ. They were interpolated to 4×4×4 wavevectors, with the long-ranged forces of the Born charges. A mode's diffusivity sums its couplings to the others by the heat flux, and we gave that sum's delta function a Gaussian's standard deviation of 1.2 meV, which is four spacings of the lower half of the modes. The modes have Bose–Einstein statistics, and the structure is frozen at every temperature. Anharmonicity, the long free paths of sound waves, any electrons' heat and a film's interfaces are left out.", "known_error": "It usually reads low, and it failed its check on films. For about 55 bulk oxide glasses at room temperature, it gave a median 0.8 of the measured value, and 0.65 to 1.1 for eight in ten. About a quarter of those were measured as diffusivities, which we multiplied by our own heat capacities. For 19 oxide and nitride films the median was 0.8 too, but that range was 0.5 to 1.6, and it predicted the changes between one laboratory's films no better than assuming none. In–Zn and In–Ga–Zn oxides read 0.45 to 0.75, and no oxide of Hf or Zr could be checked. Other temperatures are nearly unchecked, and the cold values can be much lower still, as Si₃N₄'s was at 100 K.", "at_300_k_w_per_m_k": 0.82, "along_x_y_and_z_at_300_k_w_per_m_k": [0.831, 0.795, 0.834], "by_temperature_w_per_m_k": {"100 K": 0.418, "150 K": 0.573, "200 K": 0.684, "250 K": 0.764, "300 K": 0.82, "400 K": 0.891, "500 K": 0.93, "600 K": 0.953}}, "dielectric_response": {"method": "Perturbation theory in r²SCAN+rVV10 by our DFT code, on a shifted 2×2×2 mesh, with the ions' part from the harmonic modes at Γ. One soft mode can dominate that part in a cell.", "known_error": "These weren't themselves checked against measurements. In 356 oxide cells both constants were a median 2% above those of a method in VASP, whose static constant erred by about 25% against measured oxides. That one was 1.6 to 1.8 times too high for five of nine films with much La or Zr, and only 0.4 to 0.6 of the four highest measured constants, those of Nb₂O₅, SrTa₂O₆, LaLuO₃ and a bismuth borate.", "electronic_dielectric_constant": 4.11, "static_dielectric_constant": 12.9, "mean_born_charges_e": {"Al": 2.93, "In": 3.45, "O": -2.06, "Sn": 4.1}}, "run_times": ["r²SCAN+rVV10 relaxation, perturbation theory with a field and Allen–Feldman sums in our DFT code (98 atoms): 526 s on 16 vCPUs (AMD EPYC)."]}